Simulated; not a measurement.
{"formula": "La4Zn", "space_group": "I4/mmm", "property": "relaxed structure and formation energy", "method": {"name": "r²SCAN", "program": "dft", "known_error": "On alloys and other crystals with few anions or none in our tests, it missed measured formation enthalpies by 0.05 eV per atom and volumes by 1.5% on average. Its competing phases and elements may have used any of our builds. Put on one zero, their energies agreed within 0.13 meV per atom in nine of ten, but about one magnetic run in fifty ended in another state."}, "notes": ["The hull is built from a list of measured and predicted phases of these elements, in the same method. Most of those were relaxed by a learned potential and then loosely by DFT, which in a few left the potential's cell as it was.", "The states at the Fermi level are averaged over about 0.1 eV.", "A label such as La1 counts that element's sites, in the structure's order.", "The formation energy is relative to double hcp La and hcp Zn.", "r²SCAN can give a metal moments that are too large, or that the real one lacks, and can choose the wrong order."], "values": {"formation_energy_eV_per_atom": -0.164, "energy_above_hull_meV_per_atom": 0, "cohesive_energy_eV_per_atom": 3.6, "band_gap_eV": 0.0, "states_at_fermi_level_per_eV_per_atom": 0.88, "unenhanced_sommerfeld_coefficient_mJ_per_K2_per_mol_of_atoms": 2.09, "density_g_per_cm3": 6.12, "volume_Å3_per_atom": 33.72, "magnetic_order": "ferromagnetic", "kind_of_order_is_decided_in_this_method": true, "net_moment_μB_per_formula_unit": 1.06, "dimensions_of_bonding": 3, "is_polar": false, "nearest_neighbours_Å": {"La–Zn": 3.23, "La–La": 3.54}, "neighbours": {"La1": "12 La (4 at 3.75, 4 at 3.81 and 4 at 3.83 Å) [cuboctahedron]", "La2": "4 Zn at 3.23 Å and 9 La (1 at 3.54, 4 at 3.81 and 4 at 3.83 Å)", "Zn": "8 La at 3.23 Å [cube]"}, "shortest_distances_of_other_pairs_Å": {"Zn–Zn": 3.83}, "lowest_mixture_of_other_formulas": [{"formula": "La2Zn", "space_group": "I4/mmm", "share_of_atoms": 0.6, "formation_energy_eV_per_atom": -0.242, "structure_is_by_analogy": true}, {"formula": "La", "share_of_atoms": 0.4}], "energy_above_that_mixture_meV_per_atom": -19}, "structure": {"cell": {"a": 3.829, "c": 23.003}, "sites": [["La", "4e", 0, 0, 0.1936], ["La", "4e", 0, 0, 0.4231], ["Zn", "2a", 0, 0, 0]], "relaxed_in": "r²SCAN", "before_relaxation": {"source": "a calculated one from the Alexandria database", "space_group": "I4/mmm", "cell": {"a": 3.768, "c": 23.12}, "sites": [["La", "4e", 0, 0, 0.1944], ["La", "4e", 0, 0, 0.4203], ["Zn", "2a", 0, 0, 0]]}}, "notes_on_the_results": {"notes": ["DFT reaches this structure both by itself and after a learned potential has taken the relaxation's first steps. No distortion of lower symmetry was looked for, except any that an order of spins or orbitals brings, so the crystal may be unstable against one.", "Another structure of this formula, one built by analogy with a form of La₄Mg, in space group I4/mmm too, with much the same sites, lies 13 meV per atom above the crystal."]}, "run_times": {"relaxation_and_ground_state": ["The learned potential PET-MAD, first guess at the structure, which DFT may not use (5 atoms): 18 s on 4 vCPUs (Intel Xeon).", "r²SCAN single point, 11 runs: from 6 s (5 atoms, 243 k-points, light settings) to 46 s (5 atoms, 675 k-points, spin-polarised) on 4 vCPUs (AMD EPYC), summing to 4.0 min.", "r²SCAN single point, 3 runs (10 atoms, spin-polarised): from 12 s (100 k-points, light settings) to 21 s (324 k-points) on 16 vCPUs (AMD EPYC), summing to 48 s.", "r²SCAN relaxation, 2 runs (5 atoms, 256 k-points, spin-polarised): 8 s (2 steps) and 12 s (6 steps) on 16 vCPUs (AMD EPYC).", "r²SCAN relaxation (5 atoms, 100 k-points, spin-polarised, 5 steps): 23 s on 4 vCPUs (AMD EPYC).", "r²SCAN single point with band energies (5 atoms, 675 k-points, bands at 119 k-points, spin-polarised): 22 s on 16 vCPUs (AMD EPYC).", "Together these used 43 vCPU-minutes."]}}